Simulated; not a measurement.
{"series": "abstraction by a radical, as the crystal changes (reaction: SiH₃(g) + H* → SiH₄(g); face: (110); cover of the other sites: H)", "what_changes": "the crystal", "about": "These values are gathered from the members' own records, and the series may have further members that aren't given here. A pair of members is compared in the methods that have both. The methods disagree on it if two put it in opposite orders, each by more than any stated margin, and it's otherwise too close to tell if one is within that margin. Signs are counted likewise. A percentage is null where the mean size is within the margin. Agreement between methods doesn't show that they're right.", "quantities": [{"quantity": "the adsorption energy, in eV", "methods_and_checks": ["Plane-wave PAW DFT on slabs in the DFT code, with no zero-point terms. A learned potential proposed the structures, r²SCAN+rVV10 converged them, and any other method is a single point on those. This sort of step missed our check against measurements. Against 3 measured activation energies for an H atom to take hydrogen from silicon or diamond, with zero-point terms added and the lowest of our mechanisms for each, r²SCAN+rVV10 was off by 0.15 eV on average (131% of their mean size), and too low in each. Most of that error is diamond's, as silicon has almost no barrier. RPBE has no dispersion term, so can put a state that dispersion binds, as it does a large adsorbed molecule, far too high. The methods' agreement is therefore also counted without it. A value “on a cluster” is a hybrid's on the slab, corrected to the named method on a cluster that is cut from it, and so isn't independent of that hybrid's."], "members": [{"member": "Ge, at a surface Ge atom", "note": "Its own record lists a doubt.", "r²SCAN+rVV10": -0.16, "HSE06-D3(BJ)": -0.26, "rev-vdW-DF2": -0.25, "RPBE": 0.26}, {"member": "Si, at a surface Si atom", "note": "Its own record lists a doubt.", "r²SCAN+rVV10": -0.28, "CCSD(T) on a cluster": -0.1, "HSE06-D3(BJ)": -0.34, "rev-vdW-DF2": -0.34, "RPBE": 0.05, "ωB97M-V on a cluster": -0.18}, {"member": "diamond, at a surface C atom", "r²SCAN+rVV10": -0.23, "CCSD(T) on a cluster": -0.26, "HSE06-D3(BJ)": -0.28, "rev-vdW-DF2": -0.23, "RPBE": 0.11, "ωB97M-V on a cluster": -0.25}], "agreement": {"margin": 0.03, "all methods but RPBE and CCSD(T) on a cluster and ωB97M-V on a cluster": {"on_each_member's_sign": {"agree": 3, "disagree": 0}, "on_each_pair's_order": {"agree": 2, "disagree": 0, "too_close_to_tell": 1}}, "all methods": {"on_each_member's_sign": {"agree": 0, "disagree": 3}, "on_each_pair's_order": {"agree": 1, "disagree": 1, "too_close_to_tell": 1}}, "HSE06-D3(BJ) against r²SCAN+rVV10": {"on_each_member's_sign": {"agree": 3, "disagree": 0}, "on_each_pair's_order": {"agree": 2, "disagree": 0, "too_close_to_tell": 1}, "mean_difference": -0.07, "mean_absolute_difference_as_percent_of_the_mean_size": 31.3, "mean_absolute_difference_in_changes_between_members_as_percent_of_their_mean_size": 41.7}, "rev-vdW-DF2 against r²SCAN+rVV10": {"on_each_member's_sign": {"agree": 3, "disagree": 0}, "on_each_pair's_order": {"agree": 2, "disagree": 0, "too_close_to_tell": 1}, "mean_difference": -0.05, "mean_absolute_difference_as_percent_of_the_mean_size": 22.4, "mean_absolute_difference_in_changes_between_members_as_percent_of_their_mean_size": 75.0}, "RPBE against r²SCAN+rVV10": {"on_each_member's_sign": {"agree": 0, "disagree": 3}, "on_each_pair's_order": {"agree": 3, "disagree": 0}, "mean_difference": 0.363, "mean_absolute_difference_as_percent_of_the_mean_size": 162.7, "mean_absolute_difference_in_changes_between_members_as_percent_of_their_mean_size": 75.0}, "CCSD(T) on a cluster against r²SCAN+rVV10": {"on_each_member's_sign": {"agree": 2, "disagree": 0}, "on_each_pair's_order": {"agree": 0, "disagree": 1}, "mean_difference": 0.075, "mean_absolute_difference_as_percent_of_the_mean_size": 41.2, "mean_absolute_difference_in_changes_between_members_as_percent_of_their_mean_size": 420.0}, "ωB97M-V on a cluster against r²SCAN+rVV10": {"on_each_member's_sign": {"agree": 2, "disagree": 0}, "on_each_pair's_order": {"agree": 0, "disagree": 1}, "mean_difference": 0.04, "mean_absolute_difference_as_percent_of_the_mean_size": 23.5, "mean_absolute_difference_in_changes_between_members_as_percent_of_their_mean_size": 240.0}}}, {"quantity": "the reaction energy, in eV", "methods_and_checks": ["Plane-wave PAW DFT on slabs in the DFT code, with no zero-point terms. A learned potential proposed the structures, r²SCAN+rVV10 converged them, and any other method is a single point on those. This sort of step missed our check against measurements. Against 3 measured activation energies for an H atom to take hydrogen from silicon or diamond, with zero-point terms added and the lowest of our mechanisms for each, r²SCAN+rVV10 was off by 0.15 eV on average (131% of their mean size), and too low in each. Most of that error is diamond's, as silicon has almost no barrier. RPBE has no dispersion term, so can put a state that dispersion binds, as it does a large adsorbed molecule, far too high. The methods' agreement is therefore also counted without it. A value “on a cluster” is a hybrid's on the slab, corrected to the named method on a cluster that is cut from it, and so isn't independent of that hybrid's."], "members": [{"member": "Ge, at a surface Ge atom", "note": "Its own record lists a doubt.", "r²SCAN+rVV10": -0.82, "CCSD(T) on a cluster": -0.87, "HSE06-D3(BJ)": -0.84, "rev-vdW-DF2": -0.95, "RPBE": -0.94, "ωB97M-V on a cluster": -0.95}, {"member": "Si, at a surface Si atom", "note": "Its own record lists a doubt.", "r²SCAN+rVV10": -0.51, "CCSD(T) on a cluster": -0.55, "HSE06-D3(BJ)": -0.55, "rev-vdW-DF2": -0.54, "RPBE": -0.55, "ωB97M-V on a cluster": -0.56}, {"member": "diamond, at a surface C atom", "r²SCAN+rVV10": 0.19, "CCSD(T) on a cluster": 0.31, "HSE06-D3(BJ)": 0.29, "rev-vdW-DF2": 0.23, "RPBE": 0.12, "ωB97M-V on a cluster": 0.26}], "agreement": {"margin": 0.03, "all methods but CCSD(T) on a cluster and RPBE and ωB97M-V on a cluster": {"on_each_member's_sign": {"agree": 3, "disagree": 0}, "on_each_pair's_order": {"agree": 3, "disagree": 0}}, "all methods": {"on_each_member's_sign": {"agree": 3, "disagree": 0}, "on_each_pair's_order": {"agree": 3, "disagree": 0}}, "HSE06-D3(BJ) against r²SCAN+rVV10": {"on_each_member's_sign": {"agree": 3, "disagree": 0}, "on_each_pair's_order": {"agree": 3, "disagree": 0}, "mean_difference": 0.0133, "mean_absolute_difference_as_percent_of_the_mean_size": 10.5, "mean_absolute_difference_in_changes_between_members_as_percent_of_their_mean_size": 13.9}, "rev-vdW-DF2 against r²SCAN+rVV10": {"on_each_member's_sign": {"agree": 3, "disagree": 0}, "on_each_pair's_order": {"agree": 3, "disagree": 0}, "mean_difference": -0.04, "mean_absolute_difference_as_percent_of_the_mean_size": 13.2, "mean_absolute_difference_in_changes_between_members_as_percent_of_their_mean_size": 16.8}, "CCSD(T) on a cluster against r²SCAN+rVV10": {"on_each_member's_sign": {"agree": 3, "disagree": 0}, "on_each_pair's_order": {"agree": 3, "disagree": 0}, "mean_difference": 0.01, "mean_absolute_difference_as_percent_of_the_mean_size": 13.8, "mean_absolute_difference_in_changes_between_members_as_percent_of_their_mean_size": 16.8}, "RPBE against r²SCAN+rVV10": {"on_each_member's_sign": {"agree": 3, "disagree": 0}, "on_each_pair's_order": {"agree": 3, "disagree": 0}, "mean_difference": -0.0767, "mean_absolute_difference_as_percent_of_the_mean_size": 15.1, "mean_absolute_difference_in_changes_between_members_as_percent_of_their_mean_size": 7.9}, "ωB97M-V on a cluster against r²SCAN+rVV10": {"on_each_member's_sign": {"agree": 3, "disagree": 0}, "on_each_pair's_order": {"agree": 3, "disagree": 0}, "mean_difference": -0.0367, "mean_absolute_difference_as_percent_of_the_mean_size": 16.4, "mean_absolute_difference_in_changes_between_members_as_percent_of_their_mean_size": 19.8}}}]}